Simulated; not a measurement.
{"formula": "LaNiIrGe2", "space_group": "I-4m2", "property": "band gap", "method": {"name": "HSE06, without phonons or spin–orbit coupling", "program": "dft", "known_error": "In our tests HSE06 closed several narrow gaps, of up to 0.3 eV, and an optical one of 0.75 eV. A zero can also be false where the real crystal has a lower symmetry."}, "notes": ["An atomic sphere holds only a third to three quarters of a 4d or 5d ion's spin.", "The remaining notes are on the crystal's structure and ground state.", "r²SCAN can give a metal moments that are too large, or that the real one lacks, and can choose the wrong order."], "caution": "The crystal's structure or ground state is in some doubt; see the notes after the results.", "values": {"band_gap_eV": 0.0, "sizes_of_the_largest_moments_within_atomic_spheres_μB": {"Ni": 0.74, "Ir": 0.12}}, "structure": {"cell": {"a": 4.155, "c": 10.544}, "sites": [["La", "2a", 0, 0, 0], ["Ni", "2c", 0, 0.5, 0.25], ["Ir", "2d", 0, 0.5, 0.75], ["Ge", "4e", 0, 0, 0.3714]], "relaxed_in": "r²SCAN", "starting_structure": "a calculated one from the Alexandria database"}, "ground_state": {"method": "r²SCAN", "program": "dft", "energy_above_hull_meV_per_atom": 83, "band_gap_eV": 0.0, "band_gap_with_spin_orbit_eV": 0.0, "magnetic_order": "ferromagnetic"}, "notes_on_the_results": {"notes": ["Neither spin has a gap at the Fermi level in HSE06.", "The remaining notes are on the crystal's structure and ground state.", "The crystal lies 83 meV per atom above another structure of this formula, one built by analogy with a form of CeNiIrGe₂, in space group P4/nmm."]}, "run_times": {"this_property": ["HSE06 single point with band energies (5 atoms, 243 k-points, bands at 8 k-points, spin-polarised): 74 s on 16 vCPUs (Intel Xeon).", "HSE06 single point (5 atoms, 243 k-points, spin-polarised): 32 s on 16 vCPUs (Intel Xeon).", "Together these used 28 vCPU-minutes."]}}